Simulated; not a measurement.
{"formula": "Mn6(PO4)4·H2O", "space_group": "Cc", "property": "refractive index and optical absorption", "method": {"name": "r²SCAN+U by independent particles, moved to HSE06's gap, without excitons, local fields, phonons or spin–orbit coupling", "program": "dft", "known_error": "We have no test on magnets, and in our tests on 54 other crystals with direct gaps over 1.2 eV, it missed the refractive index measured below the gap by 3% on average."}, "notes": ["In a magnet one shift for all transitions is crude, and those within an ion's own shell, which colour many such crystals, are missing.", "The onsets share the error of HSE06's gap. We have no test on such salts of divalent manganese, and in our tests on ten ionic halides without moments, to which it gave 4 to 6 eV, HSE06 was 1.1 to 2.6 eV narrower than the measured band gap.", "The remaining notes are on the crystal's structure and ground state.", "In our tests on oxides of divalent Mn or Ni, the gap in r²SCAN with a U was mostly too narrow, by up to 1.8 eV.", "r²SCAN+U can choose the wrong magnetic order, or give one to a crystal that really has none."], "values": {"refractive_index_at_long_wavelengths": 1.69, "electronic_permittivity": 2.84, "refractive_index_at_589_nm": 1.7, "birefringence_at_long_wavelengths": 0.005, "birefringence_at_589_nm": 0.005, "abbe_number": 60, "onset_of_direct_absorption_at_1_per_μm_eV": 5.79, "onset_above_band_gap_eV": 1.1, "onset_of_direct_absorption_at_10_per_μm_eV": 7.03, "direct_absorption_at_589_nm_per_μm": 0, "efficiency_of_an_ideal_solar_cell_0.5_μm_thick_by_direct_absorption_percent": 0.0}, "structure": {"cell": {"a": 9.342, "b": 17.477, "c": 8.159, "beta": 92.68}, "sites": [["Mn", "4a", 0, 0.084, 0], ["Mn", "4a", 0.03, 0.4147, 0.0354], ["Mn", "4a", 0.2089, 0.1194, 0.3592], ["Mn", "4a", 0.2547, 0.2976, 0.586], ["Mn", "4a", 0.2947, 0.1877, 0.9322], ["Mn", "4a", 0.357, 0.6276, 0.6222], ["H", "4a", 0.527, 0.0771, 0.8873], ["H", "4a", 0.5107, 0.0748, 0.0751], ["P", "4a", 0.0793, 0.2546, 0.2341], ["P", "4a", 0.1769, 0.0506, 0.6697], ["P", "4a", 0.2515, 0.4687, 0.7699], ["P", "4a", 0.4725, 0.2396, 0.2882], ["O", "4a", 0.0589, 0.0835, 0.5496], ["O", "4a", 0.1011, 0.4971, 0.7115], ["O", "4a", 0.1255, 0.1855, 0.1292], ["O", "4a", 0.1369, 0.2587, 0.7881], ["O", "4a", 0.1386, 0.3307, 0.1725], ["O", "4a", 0.1425, 0.2356, 0.4071], ["O", "4a", 0.149, 0.0355, 0.1883], ["O", "4a", 0.1774, 0.0893, 0.8389], ["O", "4a", 0.2333, 0.4256, 0.9327], ["O", "4a", 0.3127, 0.412, 0.6441], ["O", "4a", 0.3175, 0.0657, 0.584], ["O", "4a", 0.3563, 0.464, 0.297], ["O", "4a", 0.407, 0.2531, 0.1134], ["O", "4a", 0.4149, 0.2392, 0.7354], ["O", "4a", 0.4157, 0.3072, 0.3901], ["O", "4a", 0.4249, 0.161, 0.3524], ["O", "4a", 0.4899, 0.1064, 0.9774]], "relaxed_in": "r²SCAN+U (U = 1.7 eV on Mn)", "starting_structure": "a measured one from the Crystallography Open Database"}, "ground_state": {"method": "r²SCAN+U", "program": "dft", "energy_above_hull_meV_per_atom": 0, "magnetic_order": "antiferromagnetic"}, "notes_on_the_results": {"notes": ["Every transition is moved up by 1.07 eV, which makes the least direct gap 4.77 eV, as in HSE06. The band gap in HSE06 is 4.70 eV, and without phonons nothing is absorbed between the two.", "The transition across r²SCAN+U's least direct gap, at Γ, is forbidden or nearly so: its Kane energy 2|p|²/m is under 0.01 eV. The first transition at that point whose mean Kane energy is 1 eV or more lies 2.76 eV higher.", "Direct absorption that is under 1 per μm, but can still matter in a thick piece, begins at the least direct gap of 4.77 eV.", "The polarisations' onsets lie close together: their spread, from where one reaches 1 per μm to where all do, is 0.08 eV."]}, "run_times": {"this_property": ["HSE06 single point with band energies (58 atoms, 8 k-points, bands at 3 k-points, spin-polarised): 1.8 min on 32 vCPUs (AMD EPYC).", "r²SCAN+U single point with independent-particle optics (58 atoms, 64 k-points, 426 bands, k·p interpolation between the k-points, spin-polarised): 8.9 min on 16 vCPUs (AMD EPYC).", "r²SCAN+U single point with independent-particle optics (58 atoms, 64 k-points, 1 k-point for the optics, 152 empty bands, spin-polarised): 12 min on 16 vCPUs (AMD EPYC).", "Together these used 6.5 vCPU-hours."]}}